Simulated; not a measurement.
{"formula": "CsTaN2", "space_group": "I-42d", "property": "spin–orbit splittings at the band edges", "method": {"name": "r²SCAN with spin–orbit coupling", "program": "dft", "known_error": "In our tests on 11 semiconductors with no atom heavier than tellurium, r²SCAN's split-off energies were typically 5% under the measured ones (in Carrier and Wei, arXiv:cond-mat/0403409), while its gaps are usually too narrow, and its spin splittings have had only one test against measurement (Sakano et al., arXiv:1205.3005)."}, "notes": ["The bands, and so the gap, were made self-consistent with spin–orbit coupling, with no atom moved.", "Coordinates of k are in the reciprocal axes of the conventional cell.", "The remaining notes are on the crystal's structure and ground state.", "The gap in r²SCAN is typically 20 to 30% too narrow, by our tests."], "values": {"r²SCAN_gap_without_the_coupling_eV": 2.58, "r²SCAN_gap_with_the_coupling_eV": 2.52, "valence_top_at": "Γ", "conduction_bottom_at": "near k = (0.01, 0, 0.19)", "valence_spin_splitting_meV": 0, "valence_spin_splitting_coefficient_α_eV_Å": "under 0.05", "conduction_spin_splitting_meV": 3}, "measured": ["Measured on CsTaN2 (Fd-3m): band gap 2.2 eV (powder, diffuse reflectance)."], "structure": {"cell": {"a": 6.212, "c": 8.834}, "sites": [["Cs", "4a", 0, 0, 0], ["Ta", "4b", 0, 0, 0.5], ["N", "8d", 0.4514, 0.25, 0.125]], "relaxed_in": "r²SCAN", "starting_structure": "a calculated one from the Materials Project"}, "ground_state": {"method": "r²SCAN", "program": "dft", "energy_above_hull_meV_per_atom": 0, "magnetic_order": "none"}, "notes_on_the_results": {"notes": ["Without the coupling, the valence edge at Γ has three levels within 197 meV. With it, the second pair of levels there lies 6.8 meV lower than the first, and the third 200 meV lower. The closest fit to one threefold level has a split-off energy of 10 meV. That doesn't count as a value, since unrelated levels can fit so small an energy by chance.", "Without the coupling, the conduction edge isn't a threefold level that lies clear of the other bands, so it gets no split-off energy.", "Spins at the valence edge: the band's two branches lie within 1 meV of each other. Near Γ they have no splitting that is linear in k, or one with a coefficient under 0.05 eV Å. The fit gives about 0.049, which is too small to be resolved here.", "Spins at the conduction edge: the band's two branches lie 3.5 meV apart. The edge lies 0.134 Å⁻¹ from Γ, where time reversal makes them meet, and 81 meV lower than the band there. That is more than the splitting, so the edge has been moved by something else, and no linear coefficient describes it. Close to Γ the band's branches part by 2αk, with α of 0.37 eV Å across [0 0 1] and next to nothing along it, which doesn't count as the edge's."]}, "run_times": {"this_property": ["r²SCAN+SOC single point with band energies (8 atoms, 75 k-points, with a search for the band edges over many further k-points): 19 s on 16 vCPUs (AMD EPYC)."]}}